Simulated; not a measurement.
{"formula": "Sr4V2O4(Se2O5)(SeO3)4", "space_group": "Fdd2", "property": "relaxed structure and ground state", "method": {"name": "SCAN", "program": "VASP 6.6.1", "in_general": "The crystal is relaxed with density functional theory in VASP, a plane-wave PAW code, using SCAN, a meta-GGA functional, with spin. DFT starts from a learned potential's guess (PET-MAD or PET-OMat) where that lies near the starting structure, and from the starting structure too where the guess goes far. A few collinear magnetic orders are tried wherever a moment survives, and the relaxation keeps the starting symmetry unless such an order lowers it. All this is at 0 K, for perfectly ordered crystals, without zero-point energy, spin–orbit coupling, a Hubbard U or long-range dispersion forces. VASP gives the energies, forces and stresses, and our own optimiser moves the atoms and the cell, with the stress corrected for the finite cutoff."}, "values": {"volume_Å3_per_atom": 14.79, "density_g_per_cm3": 4.29, "formation_energy_eV_per_atom": -1.957, "band_gap_eV": 3.01, "least_direct_gap_eV": 3.01, "magnetic_order": "none"}, "structure": {"cell": {"a": 12.11, "b": 25.185, "c": 12.805}, "sites": [["Sr", "16b", 0.1085, 0.2145, 0], ["Sr", "16b", 0.1212, 0.378, 0.9781], ["V", "16b", 0.1071, 0.1303, 0.2561], ["Se", "16b", 0.0996, 0.0613, 0.9595], ["Se", "16b", 0.1085, 0.4505, 0.7244], ["Se", "16b", 0.1232, 0.0244, 0.5066], ["O", "8a", 0, 0, 0.4386], ["O", "16b", 0.0161, 0.4239, 0.5333], ["O", "16b", 0.0335, 0.406, 0.7988], ["O", "16b", 0.0387, 0.2139, 0.5575], ["O", "16b", 0.0476, 0.0522, 0.8372], ["O", "16b", 0.0582, 0.1654, 0.16], ["O", "16b", 0.0678, 0.051, 0.6151], ["O", "16b", 0.0688, 0.1549, 0.399], ["O", "16b", 0.0754, 0.2174, 0.8022], ["O", "16b", 0.0801, 0.3279, 0.4597], ["O", "16b", 0.0865, 0.3707, 0.1903]], "relaxed_in": "SCAN", "starting_structure": "a measured one from the Crystallography Open Database", "before_relaxation": {"space_group": "Fdd2", "cell": {"a": 12.158, "b": 25.161, "c": 12.859}, "sites": [["Sr", "16b", 0.1094, 0.2143, 0], ["Sr", "16b", 0.1212, 0.3794, 0.9769], ["V", "16b", 0.1055, 0.1305, 0.2555], ["Se", "16b", 0.098, 0.061, 0.9578], ["Se", "16b", 0.1099, 0.4502, 0.7235], ["Se", "16b", 0.1206, 0.0255, 0.5062], ["O", "8a", 0, 0, 0.4412], ["O", "16b", 0.0166, 0.4251, 0.53], ["O", "16b", 0.0352, 0.4066, 0.7971], ["O", "16b", 0.0388, 0.2139, 0.5562], ["O", "16b", 0.0476, 0.0522, 0.8357], ["O", "16b", 0.0553, 0.1654, 0.1604], ["O", "16b", 0.0653, 0.0527, 0.6126], ["O", "16b", 0.0691, 0.1548, 0.3994], ["O", "16b", 0.0763, 0.2198, 0.8026], ["O", "16b", 0.0809, 0.3288, 0.4579], ["O", "16b", 0.0894, 0.3703, 0.1901]]}}, "measured": ["Measured at an unlisted temperature: a = 12.158 Å, b = 25.161 Å and c = 12.859 Å (Yeon et al., Inorganic Chemistry, 2011; COD 4327890). The relaxed volume is 0.7% smaller. In the measured cell, the relaxed fractional coordinates put every atom within 0.07 Å of its measured place."], "notes_on_the_results": {"notes": ["Relaxed Sr₄V₂O₄(Se₂O₅)(SeO₃)₄: space group Fdd2, 66 atoms in the primitive cell, 14.79 Å³ per atom, 4.29 g/cm³", "Neighbours: Sr1 has 9 O at 2.47 to 3.09 Å. Sr2 has 11 O (7 at 2.53 to 2.76 and 4 at 3.18 to 3.44 Å) [1 more O at 4.05 Å]. V has 5 O (2 at 1.63 and 3 at 1.92 to 2.01 Å, the nearest two 109° apart). Se1, Se2 and Se3 have 3 O at 1.67 to 1.83 Å [SeO₃ trigonal pyramid]. O1 has 2 Se at 1.83 Å (123° apart). O2 has 1 Se at 1.73 Å and 1 V at 1.92 Å (Se–O–V 132°). O3 and O8 have 1 Se at 1.73 to 1.74 Å, 1 V at 1.99 to 2.01 Å (Se–O–V 126 to 127°) and 1 Sr at 2.63 to 2.65 Å. O4 has 1 Se at 1.67 Å and 3 Sr (1 at 2.64, 1 at 3.18 and 1 at 3.26 Å). O5 and O11 have 1 Se at 1.70 Å and 3 Sr at 2.56 to 2.76 Å. O6 and O10 have 1 V at 1.63 Å and 1 Sr at 2.47 to 2.57 Å. O7 has 1 Se at 1.68 Å and 4 Sr (1 at 2.53 and 3 at 2.92 to 3.39 Å). O9 has 1 Se at 1.67 Å and 2 Sr at 2.53 and 2.57 Å. The shortest Sr–Se distance is 3.42 Å, Sr–Sr 3.87 Å and Sr–V 3.87 Å.", "DFT ends in this structure both from the starting structure and from a learned potential's guess.", "Formation energy: −1.957 eV per atom, from fcc Sr (space group Fm-3m, ferromagnetic in SCAN, unlike the real metal), bcc V (space group Im-3m, ferromagnetic in SCAN, unlike the real metal), trigonal Se (space group P3_121) and O₂ molecules.", "Magnetism: no moments survive from a start with parallel spins.", "Band gap (SCAN): 3.01 eV, direct, at Γ. The conduction bands are as low at the zone-boundary point k = (0.5, 0.5, 0.5), to within 0.01 eV. Here k is in the reciprocal axes of the conventional cell."]}, "run_times": {"this_calculation": ["The learned potential PET-OMat, first guess at the structure, which DFT may not use (66 atoms): 19 s on 4 vCPUs (AMD EPYC).", "VASP, SCAN single point, 3 runs (66 atoms): from 33 min (9 k-points, spin-polarised, light settings) to 89 min (32 k-points) on 16 vCPUs, summing to 2.8 h.", "The learned potential PET-OMat, finite-difference Hessian to precondition DFT's relaxation, 2 runs (66 atoms): 38 to 40 s each on 4 vCPUs (AMD EPYC).", "VASP, SCAN relaxation (66 atoms, 9 k-points, 8 steps): 83 min on 32 vCPUs (Intel Xeon).", "VASP, SCAN relaxation (66 atoms, 9 k-points, 9 steps): 1.9 h on 16 vCPUs (Intel Xeon).", "VASP, SCAN single point with band energies (66 atoms, 9 k-points, bands at 64 k-points): 2.8 h on 16 vCPUs (AMD EPYC).", "Together these used 164 vCPU-hours."]}}